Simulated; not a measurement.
{"formula": "KNa2Bi", "space_group": "Fm-3m", "property": "effective masses", "method": {"name": "r²SCAN+rVV10 without spin–orbit coupling or phonons, as the bare bands' conductivity masses, averaged over each edge's carriers at 300 K", "program": "The DFT code and BoltzTraP2 26.3.1", "known_error": "In our tests on two lead chalcogenides, of whose gaps spin–orbit coupling takes much, masses without it were about four times the measured ones or more."}, "notes": ["The distance to the next band is the least at one k-point, among the states within 0.1 eV of the edge.", "Spin–orbit coupling splits a degenerate valence top, and in our tests on nine cubic crystals made the holes' density-of-states mass 1.8 times lighter.", "The remaining notes are on the crystal's structure and ground state.", "The ground state's two gaps alone don't show whether spin–orbit coupling has inverted the bands.", "Without spin–orbit coupling, the gap in r²SCAN+rVV10 of a compound of Pb, Bi or Po can be far wider than the real one, as it is in PbTe and Bi₂Te₃.", "With spin–orbit coupling a gap in r²SCAN+rVV10 is usually too narrow, unless the bands are inverted, so it needn't be nearer the real one than the gap without."], "caution": "Some of these results are doubtful; see the notes after them.", "structure": {"cell": {"a": 7.811}, "sites": [["K", "4a", 0, 0, 0], ["Na", "8c", 0.25, 0.25, 0.25], ["Bi", "4b", 0.5, 0.5, 0.5]], "relaxed_in": "r²SCAN+rVV10", "starting_structure": "a calculated one from the Materials Project"}, "values": {"electron_mass_mₑ": 0.072, "electron_density_of_states_mass_mₑ": 0.066, "effective_density_of_conduction_states_at_300_K_per_cm3": 4.2e+17, "conduction_bottom_at": "Γ", "distance_to_the_next_conduction_band_eV": 2.34, "hole_mass_mₑ": 0.84, "hole_density_of_states_mass_mₑ": 1.6, "effective_density_of_valence_states_at_300_K_per_cm3": 4.9e+19, "valence_top_at": "Γ", "distance_to_the_next_valence_band_eV": 0.0}, "ground_state": {"method": "r²SCAN+rVV10", "program": "dft", "energy_above_hull_meV_per_atom": 0, "magnetic_order": "none"}, "notes_on_the_results": {"notes": ["Spin–orbit coupling, which is left out, takes much of HSE06's gap, so the real masses may be far from these, and even several times lighter.", "Three bands meet at the valence top, to within 5 meV.", "With spin–orbit coupling HSE06 leaves little or no gap, so the real crystal may be a semimetal without these band edges."]}, "run_times": {"this_property": ["r²SCAN+rVV10 single point with band energies, 6 runs (4 atoms, 6×6×6 k-mesh): from 5 s (bands at 22 k-points) to 12 s (bands at 320 k-points) on 4 vCPUs (Intel Xeon), summing to 52 s.", "BoltzTraP2, band interpolation and Boltzmann transport (4 atoms, 4 bands, 171 irreducible k-points): 9 s on 4 vCPUs (Intel Xeon).", "Together these used 4.1 vCPU-minutes."]}}